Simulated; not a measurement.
{"material": "amorphous SiO₂/largely crystalline HfO₂ with an oxide layer of 75% Y and 25% Lu", "family": "dipole layers between amorphous silica and largely crystalline hafnia", "design": {"dopant": "Y", "codopant": "Lu", "share": 25}, "added_cations_1e14_per_cm2": {"Lu": 1.81, "Y": 5.44}, "method": "Learned potentials made this structure. NEP89 quenched the two films, and PET-MAD relaxed them, and then, with every mass set to 25 u, melted the middle of the stack at 5000 K, held it at 3200 K for 4.5 ps, cooled it to 1400 K in 9 ps and then to 100 K, and relaxed it. r²SCAN at 500 eV (PAW, Γ point, dipole correction) then relaxed it for up to 12 steps, towards 0.12 eV/Å. Atoms tagged 0 stayed where the potentials put them, and those tagged 2 moved as one body. The undoped stacks' and crystalline oxides' values were calculated beforehand in the DFT code, with the same PAW files. A threshold shift is the vacuum step of a blank, which is the same stack with a layer of HfO₂, less this stack's.", "check_against_measurements": "This method missed its check: for six elements, differences between mean shifts were 0.32 V off, where 0.25 was allowed and predicting no change gives 0.44. That supports a large change's direction, and not its size. The other quantities are unchecked. No measured shift was compared for Lu. Measured with Y alone, in other stacks: −0.14 V for 0.1 nm of its oxide, and −0.22 V for 0.7 nm (Zheng et al., IEEE Transactions on Electron Devices, 2022).", "limits": "There is no silicon channel, gate metal or fixed charge, and the layer was put at the interface by hand. The potentials have no explicit long-range electrostatics. PET-MAD's energies favour large dipoles more than r²SCAN's do, so it probably exaggerates differences between layers. The slab's free faces can set its gap. The melt's height is fixed by an assumed volume for each oxide, which the added thickness mostly repeats.", "note": "This is one small glass. Its step scatters from glass to glass by 0.6 to 1.2 V, depending on the layer, so only the mean of many is a prediction. A state's shares are as the DFT code divides it among the atoms, and another division would give other shares.", "zero_of_the_shifts": "The blank only adds HfO₂ to HfO₂, which should shift nothing, yet its vacuum step lies 0.26 ± 0.05 V from that of the stack with no layer, for an unknown cause. So the zero of these shifts is unsure by about that much, and those from the blank were mostly more negative than the measured ones.", "threshold_shift_of_all_cells_V": {"mean": -0.288, "standard_error": 0.077, "cells": 128, "mean_from_the_stack_with_no_layer": -0.024}, "r2SCAN": {"vacuum_step_hafnia_less_silica_eV": -2.051, "slab_gap_eV": 3.247, "highest_filled_state_shares": {"O": 0.93, "Si": 0.07, "Hf": 0.0, "Y": 0.0, "Lu": 0.0}, "lowest_empty_state_shares": {"O": 0.39, "Si": 0.0, "Hf": 0.61, "Y": 0.0, "Lu": 0.0}, "threshold_shift_V": 0.501, "largest_force_left_eV_per_angstrom": 0.082, "dopants": {"Lu": {"effective_coordination_number": 5.98, "oxygen_bond_angstrom": 2.253, "share_of_its_oxygens_on_Si": 0.31, "share_of_its_oxygens_on_Hf": 0.69}, "Y": {"effective_coordination_number": 5.36, "oxygen_bond_angstrom": 2.275, "share_of_its_oxygens_on_Si": 0.54, "share_of_its_oxygens_on_Hf": 0.5}}, "Si_O_Si_bridges": 39, "oxygens_on_one_Si": 17, "O_O_bonds": 0}, "structure_from_the_learned_potentials": {"cell_angstrom": [10.5, 10.5, 29.0], "elements": "O O Si O O O O O O O Si O O O Si Si O O Si Si O O Si Si O O Si O Si Si O Si Si Si Si Si O Si Si O Si O Si O O O O O Si O O O O O O Si O O O O O O O Si O O Si O O O O O Hf O O Hf O O O O O Hf Hf Hf O Hf O O O O Hf O O O Hf O O Hf Hf O O O O O O O Hf O O O Hf Hf Hf O O O O O O O O Hf O O O Hf Hf Hf O Hf O Hf O O Hf O O O O Hf Hf Hf O O O O O O O O Y O Y O Lu Y O Lu O O Y O Y Y", "tags": "01011101001011010000100101111100011100000000010100001111011111011111100021121221221111222221221111221121121221112112212122112112122221121122122111111111111111111111", "positions_angstrom": [[8.918, 8.432, 8.296], [5.476, 2.206, 13.231], [9.775, 1.052, 7.062], [8.948, 10.101, 10.69], [8.332, 7.478, 10.594], [5.799, 0.717, 11.152], [4.837, 8.443, 7.894], [10.389, 4.599, 10.98], [6.283, 1.078, 8.51], [0.777, 1.049, 6.475], [7.469, 8.595, 16.006], [5.702, 6.305, 5.466], [1.65, 9.912, 9.483], [4.483, 6.553, 9.84], [7.134, 6.383, 6.338], [4.733, 1.058, 12.335], [3.78, 4.45, 5.211], [2.109, 9.531, 5.35], [1.842, 8.138, 6.192], [5.511, 2.351, 7.864], [8.842, 6.996, 13.074], [2.535, 3.349, 7.164], [4.111, 5.93, 5.862], [8.962, 3.978, 10.493], [6.579, 3.515, 7.642], [4.547, 5.642, 14.586], [0.874, 0.735, 9.516], [2.638, 4.513, 9.465], [3.653, 6.636, 15.592], [8.321, 8.869, 9.757], [4.159, 5.885, 7.485], [8.142, 3.76, 7.364], [2.794, 3.078, 8.734], [1.76, 1.682, 12.358], [1.052, 4.813, 12.155], [7.901, 6.56, 11.842], [8.94, 2.442, 6.763], [2.239, 0.499, 6.048], [9.228, 8.556, 6.706], [8.087, 7.658, 5.936], [5.133, 6.892, 8.329], [8.111, 5.044, 6.338], [3.501, 2.99, 5.9], [4.367, 2.756, 8.933], [4.866, 2.257, 6.39], [0.494, 1.09, 11.264], [2.849, 6.98, 5.543], [2.288, 5.758, 11.598], [3.508, 9.333, 8.223], [3.264, 0.193, 7.329], [6.653, 6.576, 7.88], [2.259, 8.384, 7.76], [6.769, 9.29, 9.634], [0.5, 5.436, 13.553], [1.505, 3.263, 12.483], [5.741, 0.035, 9.667], [0.204, 7.961, 6.248], [4.517, 4.432, 11.379], [8.753, 2.412, 10.988], [6.373, 6.696, 12.39], [6.793, 7.329, 15.216], [3.255, 1.464, 11.771], [8.663, 4.085, 8.874], [9.278, 0.955, 11.566], [4.218, 10.034, 9.558], [7.89, 4.924, 11.397], [3.52, 5.35, 10.533], [1.704, 2.103, 9.326], [9.031, 0.788, 13.135], [9.102, 10.183, 6.453], [2.8, 1.732, 5.118], [9.939, 0.973, 8.682], [10.307, 7.985, 23.456], [5.02, 10.486, 20.147], [8.681, 1.382, 16.121], [6.807, 2.737, 23.458], [10.388, 4.91, 18.066], [1.56, 4.03, 23.83], [3.307, 1.262, 22.069], [3.736, 8.152, 14.955], [10.305, 9.237, 21.872], [3.307, 2.736, 23.456], [4.838, 1.135, 18.129], [8.585, 1.296, 18.34], [6.653, 5.575, 18.349], [10.121, 9.083, 19.781], [8.557, 1.592, 23.882], [3.307, 6.513, 22.071], [6.808, 6.512, 22.07], [8.555, 9.28, 23.83], [8.557, 5.4, 22.358], [8.513, 10.464, 20.196], [10.308, 6.514, 22.067], [1.556, 1.59, 23.881], [1.434, 1.008, 18.291], [8.637, 5.138, 20.156], [7.162, 3.707, 14.877], [10.344, 3.692, 19.772], [3.307, 7.986, 23.458], [5.057, 1.59, 23.882], [1.57, 10.107, 20.049], [8.898, 5.807, 16.102], [10.306, 1.263, 22.07], [6.772, 0.366, 18.24], [5.264, 8.008, 19.777], [5.058, 6.84, 23.882], [4.751, 6.338, 18.815], [6.806, 9.236, 21.874], [10.306, 3.987, 21.876], [8.561, 2.573, 19.964], [6.877, 9.254, 19.603], [10.098, 6.988, 14.57], [6.808, 7.985, 23.457], [3.395, 10.149, 18.016], [4.711, 6.645, 16.852], [5.053, 4.031, 23.831], [8.554, 4.032, 23.832], [0.202, 7.543, 18.608], [6.807, 1.263, 22.07], [4.899, 1.233, 16.135], [8.559, 6.84, 23.882], [5.057, 0.15, 22.357], [9.054, 8.619, 15.682], [3.09, 2.208, 18.191], [3.307, 3.986, 21.872], [3.256, 3.545, 19.772], [6.945, 3.909, 19.655], [1.556, 0.15, 22.355], [5.035, 5.032, 20.308], [5.057, 5.4, 22.358], [5.056, 9.28, 23.831], [8.556, 0.151, 22.357], [6.807, 3.985, 21.874], [10.101, 10.371, 18.26], [3.453, 9.162, 19.775], [1.555, 9.281, 23.828], [4.549, 10.274, 13.339], [1.514, 5.085, 20.158], [3.307, 9.235, 21.873], [10.307, 2.736, 23.458], [1.579, 6.076, 18.199], [1.556, 5.4, 22.358], [1.556, 6.84, 23.882], [1.607, 0.849, 13.72], [2.161, 6.316, 16.212], [2.908, 7.397, 19.043], [6.719, 9.774, 15.149], [7.662, 3.268, 17.745], [0.738, 8.543, 14.42], [1.403, 0.557, 16.344], [5.788, 4.442, 12.955], [7.292, 8.35, 17.623], [3.132, 10.362, 15.199], [10.386, 2.408, 18.009], [6.716, 1.503, 14.982], [5.555, 8.29, 13.704], [3.306, 4.898, 18.317], [8.747, 6.494, 18.374], [8.427, 7.959, 19.913], [5.25, 2.707, 19.405], [9.262, 3.605, 16.309], [1.47, 2.465, 20.032], [10.227, 10.434, 14.907], [6.521, 5.394, 16.092]]}, "structure_after_r2SCAN": {"cell_angstrom": [10.5, 10.5, 29.0], "elements": "O O Si O O O O O O O Si O O O Si Si O O Si Si O O Si Si O O Si O Si Si O Si Si Si Si Si O Si Si O Si O Si O O O O O Si O O O O O O Si O O O O O O O Si O O Si O O O O O Hf O O Hf O O O O O Hf Hf Hf O Hf O O O O Hf O O O Hf O O Hf Hf O O O O O O O Hf O O O Hf Hf Hf O O O O O O O O Hf O O O Hf Hf Hf O Hf O Hf O O Hf O O O O Hf Hf Hf O O O O O O O O Y O Y O Lu Y O Lu O O Y O Y Y", "tags": "01011101001011010000100101111100011100000000010100001111011111011111100021121221221111222221221111221121121221112112212122112112122221121122122111111111111111111111", "positions_angstrom": [[8.918, 8.432, 8.296], [5.558, 2.223, 13.054], [9.775, 1.052, 7.062], [8.942, 10.071, 10.669], [8.419, 7.427, 10.492], [5.886, 0.699, 11.077], [4.837, 8.443, 7.894], [10.47, 4.521, 10.916], [6.283, 1.078, 8.51], [0.777, 1.049, 6.475], [7.59, 8.546, 15.689], [5.702, 6.305, 5.466], [1.676, 9.921, 9.465], [4.455, 6.58, 9.824], [7.134, 6.383, 6.338], [4.781, 1.084, 12.199], [3.78, 4.45, 5.211], [2.109, 9.531, 5.35], [1.842, 8.138, 6.192], [5.511, 2.351, 7.864], [9.024, 6.99, 12.917], [2.535, 3.349, 7.164], [4.111, 5.93, 5.862], [9.03, 3.938, 10.451], [6.579, 3.515, 7.642], [4.712, 5.438, 14.341], [0.882, 0.73, 9.482], [2.613, 4.527, 9.427], [3.857, 6.523, 15.245], [8.33, 8.844, 9.737], [4.159, 5.885, 7.485], [8.142, 3.76, 7.364], [2.794, 3.078, 8.734], [1.819, 1.619, 12.228], [1.103, 4.728, 12.107], [8.032, 6.525, 11.748], [8.94, 2.442, 6.763], [2.239, 0.499, 6.048], [9.228, 8.556, 6.706], [8.087, 7.658, 5.936], [5.133, 6.892, 8.329], [8.111, 5.044, 6.338], [3.501, 2.99, 5.9], [4.367, 2.756, 8.933], [4.866, 2.257, 6.39], [0.49, 1.058, 11.202], [2.849, 6.98, 5.543], [2.317, 5.71, 11.596], [3.508, 9.333, 8.223], [3.264, 0.193, 7.329], [6.653, 6.576, 7.88], [2.259, 8.384, 7.76], [6.767, 9.231, 9.626], [0.521, 5.281, 13.52], [1.547, 3.185, 12.443], [5.761, -0.004, 9.62], [0.204, 7.961, 6.248], [4.554, 4.402, 11.233], [8.768, 2.387, 10.936], [6.496, 6.671, 12.227], [6.911, 7.303, 14.89], [3.312, 1.486, 11.614], [8.663, 4.085, 8.874], [9.284, 0.936, 11.504], [4.229, 10.02, 9.56], [7.995, 4.888, 11.356], [3.518, 5.348, 10.485], [1.697, 2.11, 9.321], [8.991, 0.794, 13.07], [9.102, 10.183, 6.453], [2.8, 1.732, 5.118], [9.939, 0.973, 8.682], [10.537, 7.945, 23.047], [5.238, 10.466, 19.751], [8.904, 1.384, 15.813], [7.037, 2.697, 23.049], [10.624, 4.896, 17.657], [1.79, 3.99, 23.421], [3.537, 1.222, 21.66], [3.94, 8.019, 14.572], [10.536, 9.197, 21.463], [3.537, 2.696, 23.047], [5.074, 1.085, 17.727], [8.801, 1.299, 17.963], [6.868, 5.558, 17.996], [10.347, 9.066, 19.371], [8.787, 1.552, 23.474], [3.537, 6.473, 21.662], [7.038, 6.472, 21.661], [8.786, 9.24, 23.421], [8.788, 5.36, 21.949], [8.746, 10.446, 19.806], [10.538, 6.474, 21.658], [1.786, 1.55, 23.472], [1.631, 1.028, 17.972], [8.877, 5.122, 19.767], [7.445, 3.672, 14.557], [10.566, 3.686, 19.371], [3.537, 7.946, 23.049], [5.287, 1.55, 23.473], [1.8, 10.098, 19.652], [9.037, 5.818, 15.824], [10.537, 1.223, 21.661], [7.016, 0.344, 17.863], [5.478, 7.99, 19.413], [5.288, 6.8, 23.473], [4.975, 6.323, 18.454], [7.036, 9.196, 21.465], [10.536, 3.947, 21.467], [8.788, 2.561, 19.6], [7.098, 9.235, 19.216], [10.279, 6.984, 14.418], [7.038, 7.945, 23.048], [3.664, 10.057, 17.571], [4.901, 6.617, 16.509], [5.283, 3.991, 23.422], [8.784, 3.992, 23.423], [0.426, 7.531, 18.205], [7.037, 1.223, 21.662], [5.146, 1.197, 15.782], [8.79, 6.8, 23.474], [5.287, 0.11, 21.948], [9.184, 8.575, 15.42], [3.328, 2.142, 17.84], [3.537, 3.946, 21.464], [3.52, 3.509, 19.37], [7.173, 3.878, 19.258], [1.786, 0.11, 21.946], [5.247, 4.982, 19.916], [5.287, 5.36, 21.949], [5.286, 9.24, 23.422], [8.786, 0.111, 21.948], [7.037, 3.945, 21.466], [10.301, 10.349, 17.854], [3.685, 9.134, 19.362], [1.785, 9.241, 23.42], [4.592, 10.29, 13.168], [1.727, 5.079, 19.769], [3.537, 9.195, 21.464], [10.537, 2.696, 23.049], [1.804, 6.051, 17.836], [1.786, 5.36, 21.949], [1.786, 6.8, 23.474], [1.688, 0.722, 13.53], [2.358, 6.247, 15.858], [3.127, 7.363, 18.689], [6.897, 9.752, 14.834], [7.915, 3.279, 17.379], [0.977, 8.51, 14.339], [1.598, 0.566, 16.061], [5.922, 4.4, 12.718], [7.401, 8.3, 17.295], [3.25, 10.186, 14.989], [10.607, 2.403, 17.651], [6.984, 1.466, 14.617], [5.728, 8.366, 13.379], [3.532, 4.863, 17.936], [8.962, 6.464, 18.016], [8.662, 7.955, 19.524], [5.502, 2.683, 18.984], [9.5, 3.612, 15.873], [1.7, 2.469, 19.658], [10.39, 10.39, 14.761], [6.723, 5.346, 15.761]]}, "run_times": ["melt and quench of 2 cells with the learned potential PET-MAD, 64 runs (164 atoms): 2,551 to 5,134 s each on 4 vCPUs (AMD EPYC, Intel Xeon).", "r²SCAN relaxation, 128 runs (164 atoms): 140 to 786 s each on 16 vCPUs (AMD EPYC, Intel Xeon).", "HSE06 single point, 4 runs (164 atoms): 558 to 772 s each on 16 vCPUs (AMD EPYC)."]}